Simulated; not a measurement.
{"material": "amorphous SiO₂/largely crystalline HfO₂ with an oxide layer of 50% Ta and 50% Y", "family": "dipole layers between amorphous silica and largely crystalline hafnia", "design": {"dopant": "Y", "codopant": "Ta", "share": 50}, "added_cations_1e14_per_cm2": {"Ta": 3.63, "Y": 3.63}, "method": "Learned potentials made this structure. NEP89 quenched the two films, and PET-MAD relaxed them, and then, with every mass set to 25 u, melted the middle of the stack at 5000 K, held it at 3200 K for 4.5 ps, cooled it to 1400 K in 9 ps and then to 100 K, and relaxed it. r²SCAN at 500 eV (PAW, Γ point, dipole correction) then relaxed it for up to 12 steps, towards 0.12 eV/Å. Atoms tagged 0 stayed where the potentials put them, and those tagged 2 moved as one body. The undoped stacks' and crystalline oxides' values were calculated beforehand in the DFT code, with the same PAW files. A threshold shift is the vacuum step of a blank, which is the same stack with a layer of HfO₂, less this stack's.", "check_against_measurements": "This method missed its check: for six elements, differences between mean shifts were 0.32 V off, where 0.25 was allowed and predicting no change gives 0.44. That supports a large change's direction, and not its size. The other quantities are unchecked. Measured with Y alone, in other stacks: −0.14 V for 0.1 nm of its oxide, and −0.22 V for 0.7 nm (Zheng et al., IEEE Transactions on Electron Devices, 2022).", "limits": "There is no silicon channel, gate metal or fixed charge, and the layer was put at the interface by hand. The potentials have no explicit long-range electrostatics. PET-MAD's energies favour large dipoles more than r²SCAN's do, so it probably exaggerates differences between layers. The slab's free faces can set its gap. The melt's height is fixed by an assumed volume for each oxide, which the added thickness mostly repeats.", "note": "This is one small glass. Its step scatters from glass to glass by 0.6 to 1.2 V, depending on the layer, so only the mean of many is a prediction. A state's shares are as the DFT code divides it among the atoms, and another division would give other shares.", "zero_of_the_shifts": "The blank only adds HfO₂ to HfO₂, which should shift nothing, yet its vacuum step lies 0.26 ± 0.05 V from that of the stack with no layer, for an unknown cause. So the zero of these shifts is unsure by about that much, and those from the blank were mostly more negative than the measured ones. This layer's mean shift is negative from the blank and positive from the stack with no layer, so the calculation doesn't show which way it moves a threshold.", "threshold_shift_of_all_cells_V": {"mean": -0.255, "standard_error": 0.076, "cells": 125, "mean_from_the_stack_with_no_layer": 0.014}, "r2SCAN": {"vacuum_step_hafnia_less_silica_eV": -1.025, "slab_gap_eV": 4.075, "highest_filled_state_shares": {"O": 0.95, "Si": 0.0, "Hf": 0.05, "Y": 0.0, "Ta": 0.0}, "lowest_empty_state_shares": {"O": 0.35, "Si": 0.01, "Hf": 0.02, "Y": 0.02, "Ta": 0.6}, "threshold_shift_V": -0.665, "largest_force_left_eV_per_angstrom": 0.424, "dopants": {"Ta": {"effective_coordination_number": 4.84, "oxygen_bond_angstrom": 1.946, "share_of_its_oxygens_on_Si": 0.25, "share_of_its_oxygens_on_Hf": 0.7}, "Y": {"effective_coordination_number": 5.46, "oxygen_bond_angstrom": 2.291, "share_of_its_oxygens_on_Si": 0.29, "share_of_its_oxygens_on_Hf": 0.67}}, "Si_O_Si_bridges": 43, "oxygens_on_one_Si": 10, "O_O_bonds": 0}, "structure_from_the_learned_potentials": {"cell_angstrom": [10.5, 10.5, 29.0], "elements": "O O O O O O O O O Si O O Si Si O Si Si Si O O O O O O O Si O O O O O Si O O O O O O O O O O Si Si Si O Si O O O Si O O O Si Si O O Si Si Si O Si O Si Si O O Si O Si Si O Hf O O O O O O O Hf Hf O O O Hf Hf O Hf O O O Hf Hf O Hf O O O Hf O O O O O O Hf O O O O Hf O O Hf O Hf Hf O O O O Hf O Hf O O O O O Hf O Hf Hf O Hf Hf O Hf O Hf O O O Y O Y Ta O O O Y O O O O O O Y Ta O O O O O Ta Ta", "tags": "100100010010101110101101110110001101111000110010000000101110111110110000222121121221112121122211111112121211212221111122122112111222221221222122111111111111111111111111", "positions_angstrom": [[2.379, 2.296, 10.209], [7.977, 2.748, 6.677], [0.426, 9.484, 7.26], [9.67, 7.909, 14.43], [2.584, 2.646, 5.55], [4.185, 0.449, 6.011], [9.515, 9.741, 5.073], [1.614, 5.812, 9.67], [2.039, 4.202, 7.576], [7.746, 1.691, 7.873], [0.842, 0.393, 11.058], [6.371, 1.012, 7.416], [3.239, 1.759, 8.929], [0.568, 9.525, 5.633], [4.959, 4.265, 10.624], [5.169, 3.485, 12.0], [1.464, 6.766, 10.965], [9.56, 9.828, 8.047], [6.354, 4.287, 12.794], [1.297, 8.131, 5.136], [8.616, 5.975, 9.987], [6.354, 10.304, 10.298], [8.597, 4.931, 5.436], [8.077, 6.36, 12.431], [7.449, 2.051, 9.474], [6.603, 5.893, 12.883], [0.085, 3.268, 6.048], [9.145, 4.046, 11.902], [5.447, 6.699, 12.13], [8.351, 9.051, 7.292], [9.152, 0.88, 7.877], [5.559, 10.349, 6.669], [1.644, 2.632, 17.212], [1.214, 8.333, 10.62], [2.138, 6.81, 7.312], [3.968, 0.436, 9.514], [9.62, 9.455, 9.585], [5.698, 1.953, 11.705], [0.149, 6.232, 11.743], [9.245, 4.48, 8.02], [2.243, 1.184, 7.702], [7.773, 6.522, 7.387], [9.173, 5.574, 11.484], [4.214, 7.722, 11.793], [9.147, 3.828, 6.512], [1.614, 5.299, 5.253], [5.066, 4.343, 9.018], [8.038, 7.598, 5.05], [1.598, 0.23, 5.3], [6.657, 4.666, 8.647], [1.607, 3.85, 6.058], [4.051, 5.562, 8.57], [10.165, 6.702, 6.416], [6.602, 9.758, 5.529], [6.989, 1.235, 10.835], [1.216, 6.734, 5.976], [3.007, 1.073, 12.61], [4.073, 8.814, 12.942], [5.032, 9.715, 9.496], [2.69, 1.112, 6.133], [6.398, 7.698, 15.107], [2.884, 6.761, 11.743], [0.12, 9.483, 10.835], [4.508, 8.426, 10.334], [1.872, 1.532, 11.564], [8.066, 5.465, 8.567], [4.371, 2.909, 8.511], [8.107, 1.101, 11.978], [8.619, 6.443, 6.014], [5.19, 9.317, 7.901], [2.451, 5.576, 8.324], [8.099, 9.102, 5.68], [5.642, 4.0, 22.132], [4.173, 7.5, 23.52], [2.877, 2.253, 23.895], [4.28, 5.677, 20.219], [5.319, 9.25, 23.945], [7.33, 5.672, 20.275], [2.134, 4.962, 17.892], [8.172, 4.001, 21.942], [7.318, 4.267, 18.155], [6.759, 5.75, 22.423], [1.508, 2.253, 22.42], [1.954, 2.283, 20.097], [5.936, 2.578, 16.486], [9.563, 2.109, 20.149], [1.51, 9.252, 22.418], [9.556, 7.152, 16.32], [0.07, 2.25, 23.946], [2.89, 0.267, 19.75], [4.162, 9.226, 19.666], [2.878, 9.254, 23.892], [2.876, 5.756, 23.894], [4.172, 0.5, 23.522], [8.369, 3.77, 19.817], [4.923, 7.945, 15.696], [2.806, 4.248, 19.776], [5.966, 0.012, 15.527], [9.076, 5.16, 16.198], [6.87, 0.2, 18.064], [7.138, 4.346, 16.16], [2.922, 7.502, 21.935], [0.943, 6.159, 16.016], [5.317, 5.749, 23.945], [9.623, 7.202, 18.472], [8.127, 5.753, 23.899], [7.038, 2.319, 20.23], [3.972, 2.513, 17.019], [0.392, 4.002, 22.133], [4.367, 3.663, 18.63], [0.393, 7.502, 22.132], [0.071, 9.252, 23.945], [9.423, 7.501, 23.525], [1.906, 7.743, 18.167], [9.062, 1.24, 17.742], [5.687, 5.608, 18.728], [6.68, 7.42, 18.53], [7.435, 1.098, 16.26], [4.171, 3.999, 23.523], [8.173, 0.501, 21.941], [7.003, 9.328, 20.346], [8.129, 2.253, 23.9], [8.174, 7.5, 21.941], [0.272, 1.924, 18.537], [1.694, 5.846, 20.347], [6.76, 2.252, 22.425], [1.686, 9.11, 20.328], [10.405, 8.999, 16.772], [3.063, 4.135, 15.464], [2.922, 0.502, 21.936], [5.644, 0.502, 22.133], [9.425, 0.5, 23.524], [0.394, 0.501, 22.129], [1.508, 5.753, 22.419], [3.089, 7.423, 19.824], [5.319, 2.25, 23.95], [6.76, 9.251, 22.422], [8.054, 0.544, 19.68], [5.646, 7.5, 22.132], [9.422, 4.001, 23.527], [8.128, 9.254, 23.898], [8.115, 7.691, 19.822], [2.92, 4.002, 21.938], [0.07, 5.752, 23.948], [6.843, 8.619, 13.766], [5.381, 9.162, 17.751], [3.352, 1.547, 15.123], [3.299, 6.289, 16.418], [0.421, 8.841, 18.513], [7.614, 7.89, 16.146], [3.919, 0.837, 18.07], [9.424, 9.44, 19.675], [4.662, 0.133, 13.74], [10.106, 3.912, 18.296], [0.646, 3.383, 14.915], [5.415, 5.285, 16.706], [8.791, 0.259, 14.677], [1.067, 2.523, 12.613], [9.634, 9.231, 12.087], [9.318, 2.497, 13.312], [0.675, 4.364, 16.685], [8.027, 2.805, 15.127], [1.271, 0.152, 18.47], [3.834, 3.55, 12.922], [4.27, 7.061, 18.169], [6.573, 6.126, 14.523], [2.469, 2.882, 14.131], [8.675, 9.203, 13.676]]}, "structure_after_r2SCAN": {"cell_angstrom": [10.5, 10.5, 29.0], "elements": "O O O O O O O O O Si O O Si Si O Si Si Si O O O O O O O Si O O O O O Si O O O O O O O O O O Si Si Si O Si O O O Si O O O Si Si O O Si Si Si O Si O Si Si O O Si O Si Si O Hf O O O O O O O Hf Hf O O O Hf Hf O Hf O O O Hf Hf O Hf O O O Hf O O O O O O Hf O O O O Hf O O Hf O Hf Hf O O O O Hf O Hf O O O O O Hf O Hf Hf O Hf Hf O Hf O Hf O O O Y O Y Ta O O O Y O O O O O O Y Ta O O O O O Ta Ta", "tags": "100100010010101110101101110110001101111000110010000000101110111110110000222121121221112121122211111112121211212221111122122112111222221221222122111111111111111111111111", "positions_angstrom": [[2.475, 2.458, 10.151], [7.977, 2.748, 6.677], [0.426, 9.484, 7.26], [9.293, 8.234, 14.084], [2.584, 2.646, 5.55], [4.185, 0.449, 6.011], [9.515, 9.741, 5.073], [1.55, 5.748, 9.631], [2.039, 4.202, 7.576], [7.746, 1.691, 7.873], [1.176, 0.369, 10.653], [6.371, 1.012, 7.416], [3.263, 1.826, 8.876], [0.568, 9.525, 5.633], [5.004, 4.325, 10.592], [5.193, 3.568, 11.974], [1.41, 6.696, 10.928], [9.56, 9.828, 8.047], [6.251, 4.46, 12.86], [1.297, 8.131, 5.136], [8.636, 6.039, 9.94], [6.273, 10.286, 10.304], [8.597, 4.931, 5.436], [8.029, 6.396, 12.336], [7.461, 2.011, 9.485], [6.525, 6.068, 12.768], [0.085, 3.268, 6.048], [9.018, 4.036, 11.779], [5.422, 6.827, 11.913], [8.351, 9.051, 7.292], [9.152, 0.88, 7.877], [5.559, 10.349, 6.669], [1.718, 2.927, 17.032], [1.199, 8.251, 10.553], [2.138, 6.81, 7.312], [3.981, 0.511, 9.474], [9.644, 9.467, 9.594], [5.789, 2.074, 11.675], [0.117, 6.165, 11.74], [9.245, 4.48, 8.02], [2.243, 1.184, 7.702], [7.773, 6.522, 7.387], [9.122, 5.58, 11.436], [4.084, 7.725, 11.66], [9.147, 3.828, 6.512], [1.614, 5.299, 5.253], [5.076, 4.358, 8.992], [8.038, 7.598, 5.05], [1.598, 0.23, 5.3], [6.657, 4.666, 8.647], [1.607, 3.85, 6.058], [4.051, 5.562, 8.57], [10.165, 6.702, 6.416], [6.602, 9.758, 5.529], [6.93, 1.204, 10.818], [1.216, 6.734, 5.976], [3.052, 1.13, 12.518], [3.818, 8.788, 12.797], [4.962, 9.734, 9.469], [2.69, 1.112, 6.133], [6.329, 8.105, 14.851], [2.845, 6.65, 11.672], [0.282, 9.545, 10.738], [4.332, 8.451, 10.215], [1.96, 1.55, 11.41], [8.066, 5.465, 8.567], [4.42, 2.936, 8.438], [8.03, 0.895, 11.974], [8.619, 6.443, 6.014], [5.19, 9.317, 7.901], [2.451, 5.576, 8.324], [8.099, 9.102, 5.68], [5.619, 4.299, 21.817], [4.149, 7.8, 23.204], [2.854, 2.553, 23.579], [4.222, 6.002, 19.899], [5.296, 9.549, 23.63], [7.281, 5.952, 19.966], [2.185, 5.293, 17.58], [8.148, 4.301, 21.627], [7.257, 4.584, 17.812], [6.736, 6.049, 22.108], [1.485, 2.552, 22.104], [1.892, 2.576, 19.819], [5.857, 2.875, 16.174], [9.538, 2.477, 19.856], [1.486, 9.551, 22.102], [9.43, 7.456, 15.928], [0.047, 2.549, 23.631], [2.834, 0.554, 19.446], [4.11, 9.516, 19.41], [2.854, 9.554, 23.577], [2.852, 6.055, 23.578], [4.149, 0.799, 23.207], [8.274, 4.072, 19.499], [4.814, 8.403, 15.375], [2.775, 4.54, 19.488], [5.955, 0.272, 15.398], [8.846, 5.56, 15.773], [6.787, 0.594, 17.879], [7.021, 4.663, 15.816], [2.899, 7.801, 21.62], [0.862, 6.409, 15.675], [5.294, 6.049, 23.63], [9.56, 7.524, 18.099], [8.103, 6.052, 23.584], [6.995, 2.629, 19.925], [3.936, 2.817, 16.81], [0.369, 4.302, 21.818], [4.361, 3.912, 18.433], [0.37, 7.802, 21.817], [0.047, 9.551, 23.63], [9.4, 7.801, 23.21], [1.864, 8.038, 17.805], [9.041, 1.508, 17.498], [5.621, 5.919, 18.418], [6.642, 7.7, 18.269], [7.382, 1.422, 16.086], [4.148, 4.299, 23.208], [8.149, 0.801, 21.625], [6.989, 9.614, 20.029], [8.105, 2.553, 23.585], [8.15, 7.8, 21.626], [0.249, 2.238, 18.268], [1.642, 6.14, 20.023], [6.736, 2.551, 22.11], [1.625, 9.39, 19.992], [10.41, 9.281, 16.365], [2.89, 4.341, 15.207], [2.899, 0.801, 21.621], [5.621, 0.801, 21.818], [9.402, 0.8, 23.208], [0.37, 0.801, 21.814], [1.484, 6.053, 22.104], [3.021, 7.731, 19.498], [5.296, 2.55, 23.634], [6.737, 9.551, 22.107], [8.054, 0.839, 19.411], [5.623, 7.8, 21.816], [9.399, 4.3, 23.211], [8.105, 9.553, 23.582], [8.104, 7.98, 19.51], [2.896, 4.301, 21.623], [0.046, 6.051, 23.632], [6.684, 9.029, 13.495], [5.396, 9.472, 17.556], [3.235, 1.681, 15.025], [3.235, 6.653, 16.12], [0.371, 9.138, 18.117], [7.474, 8.278, 15.955], [3.896, 1.123, 17.821], [9.396, 9.728, 19.329], [4.435, -0.031, 13.87], [10.088, 4.209, 17.845], [0.566, 3.482, 14.696], [5.246, 5.551, 16.421], [8.764, 0.556, 14.554], [1.041, 2.466, 12.438], [10.018, 9.658, 12.127], [9.362, 2.62, 13.299], [0.767, 4.621, 16.369], [8.023, 3.081, 14.954], [1.212, 0.458, 18.149], [3.806, 3.61, 12.791], [4.236, 7.407, 17.858], [6.443, 6.509, 14.342], [2.418, 2.953, 13.939], [8.53, 9.714, 13.316]]}, "run_times": ["melt and quench of 2 cells with the learned potential PET-MAD, 64 runs (168 atoms): 2,266 to 6,217 s each on 4 vCPUs (AMD EPYC, Intel Xeon).", "r²SCAN relaxation, 128 runs (168 atoms): 132 to 744 s each on 16 vCPUs (AMD EPYC, Intel Xeon).", "HSE06 single point, 4 runs (168 atoms): 416 to 631 s each on 16 vCPUs (AMD EPYC)."]}